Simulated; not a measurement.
{"formula": "Ta4W3Ru", "space_group": "Pmmm", "property": "Mössbauer parameters", "of": {"nucleus": "99Ru"}, "method": {"name": "r²SCAN", "program": "dft", "known_error": "In our tests its isomer shifts missed 11 measured ones by 0.06 mm/s on average, of a range of 1.9."}, "notes": ["The parameters are for atoms at rest. Velocities are for the γ ray of 89.4 keV. The coupling is eQVzz, for the excited level's tabulated quadrupole moment Q of +231 mb (Stone, IAEA, INDC(NDS)-0833, 2021).", "The isomer shift is against Ru metal, from the density at the nucleus by a straight line that is fitted to the measured shifts of 11 sites. Four of those are complex ions, which we calculated in salts of our own choice. We haven't compared this nucleus's calculated couplings with measured ones.", "Spin–orbit coupling is left out, which can move the gradients at and beside Ta and W. In our tests it moved some heavy elements' by next to nothing, and Bi's in Bi₂Se₃ by over half."], "values": {"sites": {"Ru": {"isomer_shift_mm_per_s": 0.0, "quadrupole_coupling_mm_per_s": 0.6, "Vzz_1e21_V_per_m2": 7.69, "asymmetry": 0.17, "Vzz_axis": "along a"}}}, "structure": {"cell": {"a": 3.202, "b": 4.547, "c": 9.074}, "sites": [["Ta", "1a", 0, 0, 0], ["Ta", "1c", 0, 0, 0.5], ["Ta", "2r", 0, 0.5, 0.2523], ["W", "1f", 0.5, 0.5, 0], ["W", "2s", 0.5, 0, 0.2528], ["Ru", "1h", 0.5, 0.5, 0.5]], "relaxed_in": "r²SCAN", "starting_structure": "a calculated one from the Alexandria database"}, "ground_state": {"method": "r²SCAN", "program": "dft", "energy_above_hull_meV_per_atom": 4, "magnetic_order": "none"}, "notes_on_the_results": {"notes": ["By Löwdin's projections, Ru's d orbitals hold 7.29 electrons, and dxy + dx²−y² − (dxz + dyz)/2 − dz² is +0.02, with z along the axis of Vzz. These counts move charge from anions to cations, so they compare only between sites with like neighbours, and to about 0.03 electron. A positive imbalance makes Vzz more positive, but uneven p orbitals, which aren't counted, often outweigh it."]}, "run_times": {"this_property": ["r²SCAN single point with electric field gradients, 2 runs (8 atoms): 14 s (1,400 k-points) and 21 s (2,964 k-points) on 16 vCPUs (AMD EPYC).", "r²SCAN single point (8 atoms, 640 k-points): 35 s on 4 vCPUs (AMD EPYC).", "Together these used 12 vCPU-minutes."]}}